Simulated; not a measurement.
{"what": "Decomposition of AlH2(CH3O) in the gas", "formula": "AlCH5O", "about": "The first step by which one uncharged molecule falls into two, in the gas, which competes with atomic layer deposition. Routes of several steps, chains of radicals, reactions between molecules and those on surfaces weren't searched, and any of them can be far faster. The molecule is a precursor, a co-reactant or a possible by-product of a cycle that deposits a conductor, and may never have been made. Formulas show which atoms are joined, and no multiple bonds.", "method": {"program": "The DFT code, in Gaussian basis sets, with all electrons and scalar relativity (X2C), but for the values that are marked as in plane waves.", "search": "The learned potential OrbMol-v2 searched each species' shapes, conformers and spins. It also ranked the breaking of every bond outside a ring, and the usual eliminations, in which an atom or group moves through a ring of up to six to another that then leaves. It sought the saddles of up to six with low products. DFT followed the loss of each ligand from a metal, and what the potential found likeliest of the rest. Retro-ene steps, those that break two bonds of a ring, and most within one alkyl group weren't searched.", "structures": "The lowest few forms of each low spin, and the saddles, were relaxed in PBE0-D3(BJ), which also gave the harmonic vibrations. That used x2c-TZVPPall on C and H, and the energies' basis on other atoms.", "energies": "Single points on those structures, each with a search for lower electronic states, in x2c-TZVPPall (quadruple zeta from K on) with added diffuse functions, and with no counterpoise correction. Open shells are unrestricted, and so is a singlet where that lowers it. Each species has the spin that is lowest in ωB97M-V, which is the main method, and a saddle has the molecule's. ωB97M(2) is a double hybrid, which can fail badly for a partly filled d shell.", "CCSD(T)": "On restricted Hartree–Fock orbitals, in x2c-TZVPPall, plus MP2's change on going to x2c-QZVPPall with added diffuse functions. Hf to Hg instead have cc-pwCVTZ-PP and cc-pwCVQZ-PP, with core potentials. The valence is correlated, with any shells just under it. It isn't extrapolated to a complete basis.", "plane_waves": "Four functionals that are used on metals' surfaces are shown for comparison, and enter no rate. They are PAW single points on the same structures and spins, with 10 Å or more between periodic images, and cutoffs centred on 510 or 570 eV. RPBE has no dispersion, and optB88-vdW is close kin to rev-vdW-DF2, so their agreement shows little.", "thermal_terms": "An ideal gas of rigid rotors with unscaled harmonic vibrations, in one conformer. The entropy of modes under about 100 cm⁻¹ is damped by Grimme's formula. All the methods share these terms, and the spin–orbit shift.", "charges_and_bond_orders": "Intrinsic charges come from the DFT code's own form of intrinsic atomic orbitals, and bond orders are Wiberg–Mayer indices in similar orbitals.", "rates": "A channel with a saddle has transition-state theory's rate, with no tunnelling. One without is a rough ceiling, as no path was calculated: the equilibrium constant, times the rate at which its products would rejoin at every collision of hard spheres 5 Å across. That ceiling and kT/h cap every channel. A barrier to rejoining, a change of spin or the need to line up can make the real rate lower by powers of ten. Each is then slowed to 100 Pa of N2 by Lindemann and Hinshelwood's formula, with strong collisions and harmonic states. They're forward rates alone, and an error of 10 kJ/mol changes one 8-fold at 300 °C. The shared entropies' error can be tenfold too, and isn't in the spread."}, "check_against_measurements": "A check on 9 measured activation energies (of β-hydride elimination from alkyls of B, Al and Ga, and of the decay of SiH4, Si2H6 and GeH4) missed its marks, as only 5 gave a saddle in PBE0. With ωB97M-V added for such saddles, 9 of the same cases give one, and ωB97M-V is off by a mean of 10 kJ/mol (6.3%), and most on Si2H6, whose saddle lies under its products. Its changes between like molecules are 83% off, and too few are clear for a verdict. On 36 measured main-group bond enthalpies (nearly all to H, halogens or alkyls, and none of them to Ga or In), ωB97M-V is off by a mean of 10 kJ/mol (3.1%), and passes the marks that were set beforehand. Against 5 measured rates of silanes' and aluminium alkyls' eliminations at high pressure, the rates were off by a mean factor of 18.1 in ωB97M-V, 19.8 in PBE0-D3(BJ) and 86.0 in r²SCAN-D4. As free-energy barriers, in ωB97M-V, 8 differences between them of over 0.2 eV (0.68 on average) were 29% off, and 100% had the right sign. So ωB97M-V missed our pass mark (tenfold, with differences under 50% off and 85% right in sign). No transition metal's rate was checked, nor the slowing at low pressure.", "searched": {"starts_of_the_molecule": 28, "channels_ranked_by_the_learned_potential": 8, "saddles_sought": 4, "saddles_that_it_found": 4}, "channels": [{"reaction": "AlH2(CH3O) → AlH3 + HCHO", "how": "H moves from C to Al through a ring of 4 atoms, and the bond between that Al and O breaks", "products_less_the_molecule": {"enthalpy_at_298_K_kJ_per_mol": {"ωB97M-V": 223.4, "PBE0-D3(BJ)": 229.4, "r²SCAN-D4": 231.8, "ωB97M(2)": 220.6, "CCSD(T)": 221.8}, "agreement": "They agree on its sign, and span 11 kJ/mol, or 5% of ωB97M-V's.", "the_same_in_plane_waves": {"rev-vdW-DF2": 215.9, "r²SCAN+rVV10": 235.1, "optB88-vdW": 215.4, "RPBE": 192.2}, "PBE0-D3(BJ)_entropy_at_298_K_and_1_bar_J_per_mol_K": 131}, "saddle": {"notes": "It's the lowest of 16 tries with the learned potential, refined in PBE0-D3(BJ). It was followed downhill to both sides in PBE0-D3(BJ). In ωB97M-V's enthalpy it lies below the separate products.", "over_the_molecule": {"enthalpy_at_298_K_kJ_per_mol": {"ωB97M-V": 183.4, "PBE0-D3(BJ)": 182.9, "r²SCAN-D4": 176.7, "ωB97M(2)": 184.6, "CCSD(T)": 186.3}, "agreement": "They agree on its sign, and span 10 kJ/mol, or 5% of ωB97M-V's.", "the_same_in_plane_waves": {"rev-vdW-DF2": 170.1, "r²SCAN+rVV10": 176.9, "optB88-vdW": 169.3, "RPBE": 165.8}, "PBE0-D3(BJ)_entropy_at_298_K_and_1_bar_J_per_mol_K": -4}, "in_PBE0-D3(BJ)": {"imaginary_wavenumber_cm⁻¹": 356, "breaking": [{"bond": "C–H", "length_Å": 2.299, "PBE0_order": 0.08}, {"bond": "Al–O", "length_Å": 2.018, "PBE0_order": 0.33}], "forming": [{"bond": "Al–H", "length_Å": 1.636, "PBE0_order": 0.77}], "atoms_Å": "Al 0.000 0.000 0.000; C -2.230 -1.120 -0.273; H -2.820 -1.471 -1.130; H -1.126 0.805 -0.873; H -2.677 -0.350 0.368; O -1.158 -1.653 0.002; H 0.082 0.436 1.524; H 1.217 -0.532 -0.862"}}, "forward_rate_at_300_°C": {"log10_per_s_in_100_Pa_of_N2": {"ωB97M-V": -4.6, "PBE0-D3(BJ)": -5.0, "r²SCAN-D4": -5.2, "ωB97M(2)": -4.5, "CCSD(T)": -4.6}, "in_ωB97M-V": {"at_high_pressure": {"log10_per_s": -3.8, "Arrhenius_energy_kJ_per_mol": 189, "log10_of_the_prefactor_per_s": 13.5}, "log10_of_the_share_of_10_Pa_of_this_reactant_that_this_step_alone_would_split_at_equilibrium": -4.7}}}, {"reaction": "AlH2(CH3O) → AlH(CH3O) + H", "how": "a ligand leaves the metal", "products_less_the_molecule": {"enthalpy_at_298_K_kJ_per_mol": {"ωB97M-V": 359.8, "PBE0-D3(BJ)": 332.5, "r²SCAN-D4": 335.8, "ωB97M(2)": 355.5, "CCSD(T)": 355.5}, "agreement": "They agree on its sign, and span 27 kJ/mol, or 8% of ωB97M-V's.", "the_same_in_plane_waves": {"rev-vdW-DF2": 342.0, "r²SCAN+rVV10": 335.3, "optB88-vdW": 342.8, "RPBE": 321.7}, "PBE0-D3(BJ)_entropy_at_298_K_and_1_bar_J_per_mol_K": 117}, "ceiling_on_the_forward_rate_at_300_°C": {"log10_per_s_in_100_Pa_of_N2": {"ωB97M-V": -16.1, "PBE0-D3(BJ)": -13.6, "r²SCAN-D4": -13.9, "ωB97M(2)": -15.7, "CCSD(T)": -15.7}, "in_ωB97M-V": {"at_high_pressure": {"log10_per_s": -16.1, "Arrhenius_energy_kJ_per_mol": 360, "log10_of_the_prefactor_per_s": 16.7}, "log10_of_the_share_of_10_Pa_of_this_reactant_that_this_step_alone_would_split_at_equilibrium": -11.3}}}, {"reaction": "AlH2(CH3O) → AlH2 + CH3O", "how": "a ligand leaves the metal", "products_less_the_molecule": {"enthalpy_at_298_K_kJ_per_mol": {"ωB97M-V": 483.8, "PBE0-D3(BJ)": 452.3, "r²SCAN-D4": 452.5, "ωB97M(2)": 484.8, "CCSD(T)": 487.4}, "agreement": "They agree on its sign, and span 35 kJ/mol, or 7% of ωB97M-V's.", "the_same_in_plane_waves": {"rev-vdW-DF2": 458.6, "r²SCAN+rVV10": 455.5, "optB88-vdW": 458.9, "RPBE": 423.9}, "spin–orbit_shift_within_those_kJ_per_mol (only degenerate radicals' and atoms' first-order lowering)": -0.8, "PBE0-D3(BJ)_entropy_at_298_K_and_1_bar_J_per_mol_K": 152}, "ceiling_on_the_forward_rate_at_300_°C": {"log10_per_s_in_100_Pa_of_N2": {"ωB97M-V": -26.2, "PBE0-D3(BJ)": -23.3, "r²SCAN-D4": -23.3, "ωB97M(2)": -26.3, "CCSD(T)": -26.5}, "in_ωB97M-V": {"at_high_pressure": {"log10_per_s": -26.2, "Arrhenius_energy_kJ_per_mol": 482, "log10_of_the_prefactor_per_s": 17.8}, "log10_of_the_share_of_10_Pa_of_this_reactant_that_this_step_alone_would_split_at_equilibrium": -16.1}}}], "these_channels_together": {"conditions": "10 Pa of the vapour in 100 Pa of N2. In ωB97M-V at 300 °C the fastest is AlH2(CH3O) → AlH3 + HCHO, which has the rate of its saddle. It's for single molecules, with no oligomer counted.", "fastest_of_them_at_300_°C": "the same in every method", "log10_of_the_forward_rate_per_s": {"100 °C": {"ωB97M-V": -14.8, "PBE0-D3(BJ)": -15.6, "r²SCAN-D4": -15.9, "ωB97M(2)": -14.5, "CCSD(T)": -14.6}, "200 °C": {"ωB97M-V": -8.6, "PBE0-D3(BJ)": -9.1, "r²SCAN-D4": -9.3, "ωB97M(2)": -8.3, "CCSD(T)": -8.4}, "300 °C": {"ωB97M-V": -4.6, "PBE0-D3(BJ)": -5.0, "r²SCAN-D4": -5.2, "ωB97M(2)": -4.5, "CCSD(T)": -4.6}, "400 °C": {"ωB97M-V": -2.0, "PBE0-D3(BJ)": -2.3, "r²SCAN-D4": -2.4, "ωB97M(2)": -1.9, "CCSD(T)": -2.0}}, "spread_across_methods_in_powers_of_ten": {"100 °C": 1.4, "200 °C": 1.0, "300 °C": 0.7, "400 °C": 0.5}, "°C_at_which_the_forward_rate_reaches_0.01_per_s": {"ωB97M-V": 400, "PBE0-D3(BJ)": 410, "r²SCAN-D4": 420, "ωB97M(2)": 395, "CCSD(T)": 400}, "°C_at_which_AlH2(CH3O) → AlH3 + HCHO_alone_would_split_1%_of_10_Pa_of_its_reactant_at_equilibrium": {"ωB97M-V": 510, "PBE0-D3(BJ)": 535, "r²SCAN-D4": 540, "ωB97M(2)": 500, "CCSD(T)": 505}}, "species": [{"species": "AlH2(CH3O)", "spin_in_ωB97M-V": "singlet", "in_PBE0-D3(BJ)": {"ligands": [{"ligand": "CH3O", "count": 1, "distances_Å": {"Al–O": [1.687]}, "summed_bond_order": 0.83, "intrinsic_charge_e": -0.49}, {"ligand": "H", "count": 2, "distances_Å": {"Al–H": [1.575]}, "summed_bond_order": 0.92, "intrinsic_charge_e": -0.23}], "centre's_charge_e": {"intrinsic": 0.98, "Bader": 2.31}, "dipole_moment_D": 0.88, "highest_filled_level_eV": -8.11, "orbital_gap_eV": 7.05, "zero_point_energy_kJ_per_mol": 144.9, "entropy_at_298_K_J_per_mol_K": 296, "atoms_Å": "Al 0.000 0.000 0.000; C -2.626 -0.428 -0.968; H -2.935 -1.403 -1.355; H -2.347 0.204 -1.820; H -3.491 0.027 -0.477; O -1.582 -0.584 -0.051; H 0.861 -0.426 1.248; H 0.504 0.922 -1.185"}}, {"species": "AlH(CH3O)", "spin_in_ωB97M-V": "doublet", "in_PBE0-D3(BJ)": {"ligands": [{"ligand": "CH3O", "count": 1, "distances_Å": {"Al–O": [1.689]}, "summed_bond_order": 0.89, "intrinsic_charge_e": -0.48}, {"ligand": "H", "count": 1, "distances_Å": {"Al–H": [1.604]}, "summed_bond_order": 0.92, "intrinsic_charge_e": -0.21}], "centre's_charge_e": {"intrinsic": 0.7, "Bader": 1.53}, "atoms_Å": "Al 0.000 0.000 0.000; C -0.832 2.671 0.724; H -0.220 3.272 1.403; H -1.245 3.338 -0.038; H -1.666 2.252 1.299; O -0.049 1.684 0.123; H 1.219 -0.551 -0.885"}}, {"species": "H", "spin_in_ωB97M-V": "doublet"}, {"species": "AlH2", "spin_in_ωB97M-V": "doublet", "in_PBE0-D3(BJ)": {"ligands": [{"ligand": "H", "count": 2, "distances_Å": {"Al–H": [1.601]}, "summed_bond_order": 0.94, "intrinsic_charge_e": -0.22}], "centre's_charge_e": {"intrinsic": 0.43, "Bader": 1.45}, "atoms_Å": "Al 0.000 0.000 0.000; H 0.896 1.289 0.314; H -1.083 0.102 -1.176"}}, {"species": "CH3O", "spin_in_ωB97M-V": "doublet", "in_PBE0-D3(BJ)": {"bond_lengths_Å": {"C–H": [1.1, 1.11], "C–O": [1.35]}, "atoms_Å": "C 0.000 0.000 0.000; H 0.442 -0.913 -0.423; H -1.065 0.090 -0.254; H 0.047 -0.116 1.100; O 0.713 1.119 -0.273"}}, {"species": "AlH3", "spin_in_ωB97M-V": "singlet", "in_PBE0-D3(BJ)": {"ligands": [{"ligand": "H", "count": 3, "distances_Å": {"Al–H": [1.584]}, "summed_bond_order": 0.93, "intrinsic_charge_e": -0.23}], "centre's_charge_e": {"intrinsic": 0.7, "Bader": 2.22}, "atoms_Å": "Al 0.000 0.000 0.000; H -1.495 0.428 0.302; H 0.304 -1.413 -0.650; H 1.192 0.985 0.348"}}, {"species": "HCHO", "spin_in_ωB97M-V": "singlet", "in_PBE0-D3(BJ)": {"bond_lengths_Å": {"C–H": [1.11], "C–O": [1.2]}, "atoms_Å": "C 0.000 0.000 0.000; H -0.018 0.589 0.937; H -0.346 -1.049 0.077; O 0.372 0.470 -1.035"}}], "relaxed_again_in_plane_waves": {"method": "From the same search, relaxed in rev-vdW-DF2 with the spin held, and with vibrations by finite differences. Its entropy is harmonic, at 1 bar, with softer modes raised to 50 cm⁻¹.", "species": [{"species": "AlH2(CH3O)", "in_rev-vdW-DF2": {"spin": "singlet", "entropy_at_298_K_J_per_mol_K": 297, "wavenumbers_cm⁻¹_(imaginary_as_negative)": "115 163 212 537 581 678 766 1114 1149 1170 1437 1447 1455 1879 1920 2896 2956 2972"}}]}, "run_times": ["search over shapes, conformers and spins, with the learned potential OrbMol-v2, 6 runs (3 to 8 atoms): 10 to 31 s each on 4 vCPUs (AMD EPYC, Intel Xeon).", "rev-vdW-DF2 relaxations and vibrations in plane waves, in the DFT code (8 atoms): 604 s on 8 vCPUs (AMD EPYC).", "single points in four functionals in plane waves, in the DFT code, 9 runs (1 to 8 atoms): 43 to 149 s each on 8 vCPUs (AMD EPYC).", "PBE0-D3(BJ) relaxations and vibrations, in the DFT code, 7 runs (1 to 8 atoms): 3 to 160 s each on 4 vCPUs (AMD EPYC).", "single points in four functionals, with PBE0's charges and bond orders, in the DFT code, 8 runs (1 to 8 atoms): 4 to 57 s each on 4 vCPUs (AMD EPYC).", "survey of the ways to fall apart, with the learned potential OrbMol-v2 (8 atoms): 29 s on 4 vCPUs (AMD EPYC).", "CCSD(T) in a triple-zeta basis, and MP2 in a quadruple-zeta one, in the DFT code, 3 runs (7 to 8 atoms): 7 to 22 s each on 8 vCPUs (AMD EPYC).", "CCSD(T) in a triple-zeta basis, and MP2 in a quadruple-zeta one, in the DFT code, 5 runs (1 to 5 atoms): 2 to 20 s each on 4 vCPUs (AMD EPYC).", "search for a saddle point, with the learned potential OrbMol-v2, 4 runs (8 atoms): 77 to 110 s each on 4 vCPUs (AMD EPYC).", "PBE0-D3(BJ) saddle search and vibrations, in the DFT code (8 atoms): 156 s on 4 vCPUs (AMD EPYC)."]}